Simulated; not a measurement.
{"formula": "C4H10Al3FNO13P3", "space_group": "P-1", "property": "Bader charges", "method": {"name": "r²SCAN+rVV10, with Bader's analysis of the density", "program": "our DFT code", "known_error": "In our tests on over 100 crystals, our DFT code's and VASP's mean charges of an element differed by 0.01 e in the median, and by about 0.3 e at most, in perchlorates, where our DFT code's match a calculation with all the electrons."}, "notes": ["Sites are numbered by element in the order of the structure's list, and are given only where an element's atoms differ by 0.05 e or more.", "A Bader charge is not an oxidation state: in a salt it's usually smaller, and in an alloy it also counts how the atoms share the space.", "Our own script averages the atoms' charges, and gives any maximum of the density on a bond between two like atoms of a non-metal or metalloid to those atoms.", "The remaining notes are on the crystal's structure and ground state.", "The gap in r²SCAN+rVV10 is typically 20 to 30% too narrow, by our tests."], "caution": "The crystal's structure or ground state is in some doubt; see the notes after the results.", "values": {"mean_charges_e": {"N": -1.11, "H": 0.16, "Al": 2.61, "C": 0.39, "P": 3.93, "O": -1.59, "F": -0.9}, "charges_of_unlike_sites_e": {"H1": 0.09, "H2": 0.08, "H3": 0.52, "H4": 0.08, "H5": 0.08, "H6": 0.46, "H7": 0.07, "H8": 0.06, "H9": 0.08, "H10": 0.03, "C1": 0.26, "C2": 0.5, "C3": 0.27, "C4": 0.52, "O1": -1.6, "O2": -1.11, "O3": -1.64, "O4": -1.64, "O5": -1.62, "O6": -1.62, "O7": -1.62, "O8": -1.64, "O9": -1.64, "O10": -1.64, "O11": -1.64, "O12": -1.64, "O13": -1.65}, "mean_basin_volumes_Å3": {"N": 10.9, "H": 5.7, "Al": 3.4, "C": 7.9, "P": 2.7, "O": 17.1, "F": 13.8}}, "structure": {"cell": {"a": 9.072, "b": 9.18, "c": 9.276, "alpha": 85.41, "beta": 75.69, "gamma": 89.42}, "sites": [["N", "2i", 0.1489, 0.286, 0.0228], ["H", "2i", 0.0596, 0.7949, -0.0052], ["H", "2i", 0.0028, 0.3696, 0.8908], ["H", "2i", 0.0971, 0.3364, 0.1194], ["H", "2i", 0.0333, 0.153, 0.7363], ["H", "2i", 0.1149, 0.0856, 0.15], ["H", "2i", 0.2386, 0.3494, 0.9611], ["H", "2i", 0.3093, 0.9509, -0.027], ["H", "2i", 0.21, 0.2359, 0.7286], ["H", "2i", 0.2971, 0.1665, 0.1289], ["H", "2i", 0.3732, 0.1166, 0.8633], ["Al", "2i", 0.1351, 0.4334, 0.4181], ["Al", "2i", 0.3736, 0.8433, 0.4243], ["Al", "2i", 0.3893, 0.6216, 0.8463], ["C", "2i", 0.0377, 0.263, 0.931], ["C", "2i", 0.1134, 0.1747, 0.8024], ["C", "2i", 0.2098, 0.1431, 0.0715], ["C", "2i", 0.2736, 0.0586, 0.9365], ["P", "2i", 0.1676, 0.6362, 0.6509], ["P", "2i", 0.3811, 0.6208, 0.1745], ["P", "2i", 0.3741, 0.1809, 0.4062], ["O", "2i", 0.0065, 0.3627, 0.3045], ["O", "2i", 0.1631, 0.0374, 0.8553], ["O", "2i", 0.2304, 0.788, 0.5807], ["O", "2i", 0.2167, 0.6073, 0.7995], ["O", "2i", 0.234, 0.5202, 0.5453], ["O", "2i", 0.2239, 0.2578, 0.4386], ["O", "2i", 0.2698, 0.4981, 0.242], ["O", "2i", 0.353, 0.6828, 0.0248], ["O", "2i", 0.3493, 0.0248, 0.369], ["O", "2i", 0.3708, 0.7488, 0.2704], ["O", "2i", 0.4466, 0.1767, 0.5398], ["O", "2i", 0.4545, 0.4405, 0.8565], ["O", "2i", 0.4865, 0.2551, 0.269], ["F", "2i", 0.0249, 0.6087, 0.4161]], "relaxed_in": "r²SCAN+rVV10", "starting_structure": "a measured one from the Crystallography Open Database"}, "ground_state": {"method": "r²SCAN+rVV10", "program": "our DFT code", "energy_above_hull_meV_per_atom": 83, "magnetic_order": "none"}, "notes_on_the_results": {"notes": ["The basins leave out 5% of the cell, where the density is under 0.001 electrons per bohr³.", "The remaining notes are on the crystal's structure and ground state.", "The crystal's relaxation moved far from the starting structure."]}, "run_times": {"this_property": ["Our DFT code, r²SCAN+rVV10 single point with Bader charges (70 atoms, 60 k-points): 84 s on 16 vCPUs (Intel Xeon)."]}}